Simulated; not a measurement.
{"formula": "V4Ru5Pd", "space_group": "P4/mmm", "property": "Bader charges", "method": {"name": "r²SCAN, with Bader's analysis of the density", "program": "our DFT code", "known_error": "In our tests on over 100 crystals, our DFT code's and VASP's mean charges of an element differed by 0.01 e in the median, and by about 0.3 e at most, in perchlorates, where our DFT code's match a calculation with all the electrons."}, "notes": ["Sites are numbered by element in the order of the structure's list, and are given only where an element's atoms differ by 0.05 e or more.", "A Bader charge is not an oxidation state: in a salt it's usually smaller, and in an alloy it also counts how the atoms share the space.", "Our own script averages the atoms' charges, and gives any maximum of the density on a bond between two like atoms of a non-metal or metalloid to those atoms.", "Electrons between the atoms, as in an electride, count as an atom's unless the density has a maximum there."], "caution": "The crystal's structure or ground state is in some doubt; see the notes after the results.", "structure": {"cell": {"a": 2.989, "c": 15.305}, "sites": [["V", "2g", 0, 0, 0.0993], ["V", "2g", 0, 0, 0.2997], ["Ru", "1c", 0.5, 0.5, 0], ["Ru", "2h", 0.5, 0.5, 0.1946], ["Ru", "2h", 0.5, 0.5, 0.3792], ["Pd", "1b", 0, 0, 0.5]], "relaxed_in": "r²SCAN", "starting_structure": "a calculated one from the Alexandria database"}, "values": {"mean_charges_e": {"V": 1.15, "Ru": -0.86, "Pd": -0.33}, "charges_of_unlike_sites_e": {"Ru1": -1.1, "Ru2": -1.02, "Ru3": -0.56}, "mean_basin_volumes_Å3": {"V": 9.0, "Ru": 16.9, "Pd": 16.4}}, "ground_state": {"method": "r²SCAN", "program": "our DFT code", "energy_above_hull_meV_per_atom": 67, "magnetic_order": "ferromagnetic", "kind_of_order_is_decided_in_this_method": false}, "notes_on_the_results": {"notes": ["The remaining notes are on the crystal's structure and ground state.", "The magnetic order is undecided, since the lowest states are too close to rank with confidence. DFT often gives a metal weak moments that the real one lacks, so this one's may not be real."]}, "run_times": {"this_property": ["Our DFT code, r²SCAN single point with Bader charges (10 atoms, 676 k-points, spin-polarised): 62 s on 16 vCPUs (Intel Xeon)."]}}